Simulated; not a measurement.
{"material": "amorphous Tm₀.₈Ta₀.₂O₁.₇ on monolayer MoS₂", "family": "amorphous insulators on monolayer channels", "design": {"channel": "MoS2", "host": "Tm", "guest": "Ta", "share": 0.2, "nitrogen": 0}, "what": "one periodic stack of amorphous Tm₀.₈Ta₀.₂O₁.₇ and monolayer MoS₂, with two interfaces", "formula": "Mo12Ta8Tm32H8O72S24", "method": "A stack is periodic, with one perfect trigonal prismatic sheet of 12 formula units between the two faces of a film of the insulator. The film was melted and quenched alone by the learned potential PET-MAD, with every mass set to 25 u, and four hydrogens on each face, which extra anions balance (two H₂O in an oxide). Restraints kept it within 21 Å, the anions apart, and each hydrogen on an anion near its face. That potential, with D3's dispersion, laid the sheet on the film and set the stack's height. Then r²SCAN+rVV10 relaxed its atoms for up to about eight steps at Γ, and r²SCAN at one other k-point lined up the sheet and the film's middle by the potentials at their atoms. The insulator's edges are medians over 6 cells of the glass alone, which PET-MAD quenched and r²SCAN relaxed. They are from PBE0 with 1/ε∞ of exact exchange, in one snapshot of PET-MAD's zero-point and 300 K vibrations. The sheet is cut from the 2H crystal, as r²SCAN+rVV10 relaxes that. Its edges are the free sheet's in HSE06, each moved as spin–orbit coupling moves r²SCAN's. The code is our DFT code, but for the crystal, the spin–orbit shifts and the glass's ε∞, which are VASP's.", "check_against_measurements": {"summary": "This method failed its check, against 20 barriers for holes by photoemission on MoS₂ and WS₂ of one or more layers. A change of insulator was 1.31 eV off (root mean square), where 0.5 was allowed and predicting no change gives 1.28. The values were 1.0 eV off, and the worst, one each of TiO₂ and ZnO, 2.5 eV. Three changes of channel on silica were 0.95 eV off, against 0.57. Six conduction edges by internal photoemission were from 0.4 eV too low to 1.4 eV too high. These figures are from before hydrogen was tethered to the anions in the melt. The channel's gap, which the barrier for electrons subtracts, is unchecked, as are the density, the permittivity and the bonds.", "properties": {}}, "known_limit": "Where our DFT code holds a lanthanide's 4f shell in the core, it uses pslibrary's PAW files with an added f projector. That projector was set by agreement with VASP, so a repeat in VASP isn't wholly independent.", "caveats": ["The barriers rest on the dipoles of the film's faces, which the potential and the assumed amount of hydrogen set, and the standard errors leave that out. The potential feels no long-range field, and nothing keeps a film unpolarised. So a stack's barriers are for the film's middle, between faces whose own can differ by 2 eV. An insulator that is grown on a sheet may meet it quite differently, and its screening of the sheet's gap isn't included.", "A stack has a gap if r²SCAN gives it over 0.3 eV at its one k-point. The others are averaged in, and the mean is unsound if they are the majority.", "The learned potential treated Tm as Lu. DFT has Tm with its 4f shell in the core, so the edges leave out any 4f levels.", "By our own rule, a cell is partly crystallised if its cations' strongest Bragg peak is over half a perfect crystal's. Glassy ones have 0.15 to 0.4 of it, and some lie between.", "The hybrid's gaps of these glasses can miss those of real films by about 2 eV either way. Silica's is 9.9 eV against a measured 8.9 (Afanas'ev and Stesmans, 2000).", "The quick quench leaves defects in some films, such as molecules of water, or silicon with under four anions."], "this_stack": {"electron_barrier_ev": 2.619, "hole_barrier_ev": 1.141, "r2scan_gap_at_one_k_point_ev": 1.877}, "mean_of_all_stacks": {"electron_barrier_ev": 3.018, "hole_barrier_ev": 0.741, "percent_with_a_gap": 100.0}, "partly_crystallised": false, "strongest_bragg_peak_of_the_cations": 0.313, "closest_pair_across_without_hydrogen": {"atoms": "S–O", "angstrom": 2.79}, "hydrogens_on_no_anion": 0, "oxygens_with_two_or_more_hydrogens": 0, "quench_ps": 14.4, "structure_from_learned_potential": {"lattice_angstrom": [[11.0, 0.0, 0.0], [-5.5, 9.526, 0.0], [0.0, 0.0, 21.737]], "sites_fractional": [["Mo", 0.1678, 0.6806, 0.0571], ["S", 0.8355, 0.3456, 0.9885], ["S", 0.8345, 0.3452, 0.1311], ["Mo", 0.3344, 0.0128, 0.0571], ["S", 0.9989, 0.6783, 0.987], ["S", 0.0021, 0.6784, 0.1308], ["Mo", 0.167, 0.1796, 0.0582], ["S", 0.8338, 0.8464, 0.9868], ["S", 0.8322, 0.8445, 0.13], ["Mo", 0.3347, 0.5124, 0.0573], ["S", 0.0005, 0.1797, 0.9871], ["S", 0.0023, 0.1818, 0.1301], ["Mo", 0.5013, 0.8451, 0.0574], ["S", 0.1672, 0.513, 0.9865], ["S", 0.168, 0.5161, 0.1281], ["Mo", 0.5015, 0.347, 0.0587], ["S", 0.164, 0.0106, 0.987], ["S", 0.1681, 0.0137, 0.1282], ["Mo", 0.6673, 0.6791, 0.0579], ["S", 0.3329, 0.3435, 0.9868], ["S", 0.3344, 0.3459, 0.1295], ["Mo", 0.8341, 0.0122, 0.0589], ["S", 0.5015, 0.6789, 0.9855], ["S", 0.5012, 0.6784, 0.1285], ["Mo", 0.6692, 0.179, 0.0594], ["S", 0.335, 0.8472, 0.9856], ["S", 0.3351, 0.8468, 0.1284], ["Mo", 0.8338, 0.5118, 0.0596], ["S", 0.5057, 0.1823, 0.9875], ["S", 0.5003, 0.1793, 0.1298], ["Mo", 0.9987, 0.8445, 0.0588], ["S", 0.6682, 0.5129, 0.9875], ["S", 0.6667, 0.5134, 0.1305], ["Mo", 0.0014, 0.3466, 0.0587], ["S", 0.6684, 0.0131, 0.9866], ["S", 0.6665, 0.0104, 0.1304], ["O", 0.3473, 0.2978, 0.7536], ["Tm", 0.6715, 0.1799, 0.5958], ["O", 0.3364, 0.7711, 0.4876], ["O", 0.2549, 0.7348, 0.8531], ["Ta", 0.6326, 0.0767, 0.7428], ["Ta", 0.5714, 0.9175, 0.2963], ["O", 0.6206, 0.7164, 0.6612], ["Tm", 0.3402, 0.9407, 0.83], ["Tm", 0.2227, 0.3367, 0.6816], ["O", 0.748, 0.7622, 0.3909], ["O", 0.4363, 0.8247, 0.3603], ["O", 0.9094, 0.3747, 0.5865], ["O", 0.2133, 0.3637, 0.5091], ["O", 0.5616, 0.0785, 0.2692], ["Tm", 0.1961, 0.2235, 0.4417], ["Tm", 0.2519, 0.1264, 0.5715], ["O", 0.2187, 0.9307, 0.5082], ["O", 0.1741, 0.4601, 0.6174], ["O", 0.2377, 0.4485, 0.252], ["O", 0.2424, 0.1419, 0.2949], ["O", 0.8843, 0.8133, 0.7136], ["Tm", 0.9995, 0.8478, 0.5338], ["O", 0.0859, 0.5163, 0.468], ["O", 0.3894, 0.2622, 0.4909], ["Tm", 0.8893, 0.5084, 0.5107], ["Tm", 0.9144, 0.02, 0.6669], ["Tm", 0.1684, 0.5784, 0.792], ["O", 0.6308, 0.4776, 0.6494], ["Tm", 0.4547, 0.7509, 0.7009], ["O", 0.5932, 0.7025, 0.7889], ["Tm", 0.3283, 0.885, 0.5774], ["O", 0.5731, 0.3115, 0.3421], ["O", 0.13, 0.9159, 0.6222], ["O", 0.6845, 0.2519, 0.6897], ["O", 0.5513, 0.0019, 0.5399], ["O", 0.8133, 0.0861, 0.5969], ["Tm", 0.9435, 0.1962, 0.8027], ["O", 0.5334, 0.6219, 0.5357], ["O", 0.8287, 0.4806, 0.2825], ["Tm", 0.3999, 0.0949, 0.3216], ["O", 0.407, 0.7406, 0.6042], ["O", 0.8009, 0.6234, 0.5627], ["Tm", 0.518, 0.9462, 0.4461], ["O", 0.907, 0.591, 0.6725], ["O", 0.0606, 0.0645, 0.5059], ["O", 0.6801, 0.0649, 0.3762], ["O", 0.6349, 0.5118, 0.4415], ["O", 0.0005, 0.4136, 0.7219], ["Ta", 0.017, 0.3882, 0.3992], ["O", 0.335, 0.5348, 0.7432], ["O", 0.5818, 0.9768, 0.6646], ["O", 0.3729, 0.3238, 0.6229], ["O", 0.9323, 0.7518, 0.3082], ["O", 0.3317, 0.1163, 0.873], ["O", 0.0333, 0.0576, 0.3696], ["Tm", 0.6346, 0.8654, 0.5782], ["Tm", 0.4889, 0.2668, 0.6914], ["Tm", 0.1812, 0.1198, 0.8121], ["O", 0.9578, 0.2189, 0.4456], ["O", 0.5412, 0.5731, 0.3013], ["O", 0.1283, 0.5919, 0.3476], ["O", 0.946, 0.2865, 0.3181], ["Tm", 0.8134, 0.8432, 0.8045], ["O", 0.9956, 0.6256, 0.7897], ["Tm", 0.1104, 0.2427, 0.2873], ["Tm", 0.2954, 0.5794, 0.5309], ["O", 0.8514, 0.7104, 0.8558], ["Tm", 0.5281, 0.2917, 0.8523], ["O", 0.444, 0.0768, 0.4136], ["O", 0.7669, 0.2219, 0.7996], ["Tm", 0.7423, 0.2702, 0.3159], ["O", 0.4296, 0.606, 0.4198], ["O", 0.1, 0.6545, 0.5764], ["Tm", 0.0086, 0.237, 0.5489], ["O", 0.0681, 0.1698, 0.7368], ["Ta", 0.0451, 0.521, 0.6418], ["O", 0.1087, 0.3849, 0.8454], ["Ta", 0.0753, 0.9471, 0.3136], ["Ta", 0.604, 0.6695, 0.4507], ["Ta", 0.7685, 0.6725, 0.6451], ["O", 0.4591, 0.7566, 0.2518], ["Tm", 0.3456, 0.5986, 0.3274], ["Tm", 0.1727, 0.7647, 0.4341], ["Tm", 0.5432, 0.4328, 0.5566], ["O", 0.4885, 0.9037, 0.7763], ["O", 0.9927, 0.0203, 0.2479], ["O", 0.1883, 0.3721, 0.372], ["Tm", 0.0326, 0.6414, 0.2735], ["O", 0.9691, 0.0374, 0.8455], ["O", 0.9693, 0.7009, 0.4617], ["O", 0.615, 0.4437, 0.7686], ["O", 0.7483, 0.9343, 0.2974], ["O", 0.1943, 0.9164, 0.365], ["O", 0.6723, 0.8712, 0.4755], ["O", 0.4521, 0.4432, 0.8629], ["O", 0.4301, 0.112, 0.6161], ["O", 0.095, 0.1687, 0.6187], ["O", 0.1827, 0.8791, 0.2514], ["O", 0.5014, 0.1442, 0.7763], ["O", 0.6711, 0.3334, 0.5293], ["Ta", 0.4827, 0.508, 0.7849], ["Tm", 0.5682, 0.2827, 0.4414], ["Tm", 0.8133, 0.4288, 0.7583], ["O", 0.1851, 0.9495, 0.7751], ["O", 0.8332, 0.3786, 0.4091], ["Tm", 0.8215, 0.992, 0.3966], ["O", 0.754, 0.4229, 0.8609], ["O", 0.2042, 0.6897, 0.6974], ["O", 0.8373, 0.8528, 0.5963], ["O", 0.7795, 0.0162, 0.7472], ["Tm", 0.7183, 0.5647, 0.3384], ["Tm", 0.0828, 0.8004, 0.7064], ["H", 0.1917, 0.9126, 0.2096], ["H", 0.8898, 0.9756, 0.254], ["H", 0.2843, 0.4771, 0.2129], ["H", 0.5605, 0.6272, 0.2638], ["H", 0.9675, 0.6678, 0.8231], ["H", 0.7997, 0.6134, 0.869], ["H", 0.1359, 0.4021, 0.888], ["H", 0.8106, 0.4036, 0.8884]]}, "structure_after_r2scan": {"lattice_angstrom": [[11.0, 0.0, 0.0], [-5.5, 9.526, 0.0], [0.0, 0.0, 21.737]], "sites_fractional": [["Mo", 0.1809, 0.7046, 0.0522], ["S", 0.849, 0.368, 0.9832], ["S", 0.8471, 0.3689, 0.1265], ["Mo", 0.3473, 0.037, 0.0525], ["S", 0.0123, 0.702, 0.981], ["S", 0.0121, 0.6989, 0.125], ["Mo", 0.1792, 0.2023, 0.0542], ["S", 0.8472, 0.8706, 0.9815], ["S", 0.8444, 0.8665, 0.1255], ["Mo", 0.3471, 0.5363, 0.0526], ["S", 0.0135, 0.203, 0.9825], ["S", 0.014, 0.2042, 0.1265], ["Mo", 0.5141, 0.8691, 0.0522], ["S", 0.18, 0.5368, 0.9814], ["S", 0.1819, 0.5405, 0.1245], ["Mo", 0.5138, 0.3696, 0.0532], ["S", 0.1764, 0.0343, 0.9822], ["S", 0.1807, 0.0363, 0.1244], ["Mo", 0.6797, 0.7024, 0.0524], ["S", 0.3441, 0.3667, 0.9818], ["S", 0.348, 0.37, 0.125], ["Mo", 0.8475, 0.0357, 0.0543], ["S", 0.5133, 0.7021, 0.9796], ["S", 0.5136, 0.7021, 0.1234], ["Mo", 0.6814, 0.2021, 0.0545], ["S", 0.3481, 0.8721, 0.9802], ["S", 0.3489, 0.8704, 0.1239], ["Mo", 0.846, 0.5346, 0.0535], ["S", 0.5176, 0.2042, 0.9818], ["S", 0.5132, 0.2027, 0.1253], ["Mo", 0.0115, 0.8676, 0.0539], ["S", 0.6801, 0.5358, 0.9815], ["S", 0.6795, 0.5362, 0.1252], ["Mo", 0.0149, 0.3702, 0.0545], ["S", 0.6826, 0.0368, 0.9814], ["S", 0.6795, 0.0331, 0.1256], ["O", 0.3521, 0.3015, 0.7553], ["Tm", 0.6721, 0.177, 0.5952], ["O", 0.316, 0.7578, 0.4906], ["O", 0.2507, 0.7367, 0.8577], ["Ta", 0.6291, 0.0701, 0.7417], ["Ta", 0.5905, 0.9157, 0.2948], ["O", 0.575, 0.6327, 0.684], ["Tm", 0.3373, 0.9426, 0.8306], ["Tm", 0.2223, 0.3401, 0.6822], ["O", 0.7606, 0.7553, 0.399], ["O", 0.422, 0.8323, 0.3464], ["O", 0.9008, 0.3723, 0.5913], ["O", 0.2257, 0.3518, 0.5142], ["O", 0.579, 0.0703, 0.2633], ["Tm", 0.1901, 0.2098, 0.4442], ["Tm", 0.2336, 0.119, 0.5757], ["O", 0.2014, 0.9254, 0.5235], ["O", 0.1715, 0.4662, 0.6172], ["O", 0.2409, 0.4492, 0.2516], ["O", 0.2491, 0.1238, 0.2977], ["O", 0.8625, 0.7892, 0.7205], ["Tm", 0.9745, 0.8311, 0.542], ["O", 0.0725, 0.4741, 0.4827], ["O", 0.3782, 0.2327, 0.4925], ["Tm", 0.8845, 0.5016, 0.5119], ["Tm", 0.9242, 0.0114, 0.6638], ["Tm", 0.1655, 0.5788, 0.7957], ["O", 0.6315, 0.4401, 0.6401], ["Tm", 0.4385, 0.7434, 0.7004], ["O", 0.5879, 0.7164, 0.7981], ["Tm", 0.3393, 0.8859, 0.5788], ["O", 0.5636, 0.2642, 0.3472], ["O", 0.0763, 0.9266, 0.6332], ["O", 0.6814, 0.2397, 0.6902], ["O", 0.5466, 0.0005, 0.5326], ["O", 0.8123, 0.0827, 0.5926], ["Tm", 0.9419, 0.1999, 0.7972], ["O", 0.5291, 0.6126, 0.5361], ["O", 0.8385, 0.4795, 0.2913], ["Tm", 0.3931, 0.0498, 0.3207], ["O", 0.4099, 0.7346, 0.6033], ["O", 0.7904, 0.6147, 0.5645], ["Tm", 0.504, 0.9017, 0.4421], ["O", 0.8937, 0.5785, 0.6782], ["O", 0.0421, 0.0466, 0.5077], ["O", 0.6711, 0.0469, 0.3784], ["O", 0.6128, 0.4896, 0.4411], ["O", 0.999, 0.4108, 0.7259], ["Ta", 0.0248, 0.3881, 0.4021], ["O", 0.3258, 0.5353, 0.7471], ["O", 0.5769, 0.9667, 0.6616], ["O", 0.367, 0.3175, 0.6246], ["O", 0.9155, 0.7496, 0.3039], ["O", 0.3317, 0.1215, 0.8733], ["O", 0.0394, 0.0456, 0.3691], ["Tm", 0.6346, 0.8689, 0.577], ["Tm", 0.4826, 0.258, 0.6906], ["Tm", 0.1785, 0.1226, 0.8112], ["O", 0.969, 0.2084, 0.4447], ["O", 0.5407, 0.5578, 0.3107], ["O", 0.1327, 0.5736, 0.3553], ["O", 0.9525, 0.2708, 0.3228], ["Tm", 0.8094, 0.8451, 0.8081], ["O", 0.9897, 0.6229, 0.7927], ["Tm", 0.1256, 0.2453, 0.2918], ["Tm", 0.295, 0.5686, 0.5323], ["O", 0.8503, 0.7157, 0.8634], ["Tm", 0.5193, 0.2998, 0.8453], ["O", 0.399, 0.0214, 0.4182], ["O", 0.7573, 0.2114, 0.8013], ["Tm", 0.7496, 0.2623, 0.3178], ["O", 0.4458, 0.6469, 0.4205], ["O", 0.0808, 0.6604, 0.5842], ["Tm", 0.0069, 0.2505, 0.5475], ["O", 0.0701, 0.1646, 0.7352], ["Ta", 0.0392, 0.5207, 0.6443], ["O", 0.101, 0.3822, 0.8471], ["Ta", 0.068, 0.9412, 0.3067], ["Ta", 0.6068, 0.6618, 0.4533], ["Ta", 0.7455, 0.6387, 0.6529], ["O", 0.4926, 0.7456, 0.2537], ["Tm", 0.3495, 0.5982, 0.3291], ["Tm", 0.1826, 0.8099, 0.4425], ["Tm", 0.5317, 0.4158, 0.5525], ["O", 0.4761, 0.8989, 0.7728], ["O", 0.0028, 0.0315, 0.2431], ["O", 0.2036, 0.3714, 0.3753], ["Tm", 0.0428, 0.6521, 0.2882], ["O", 0.9673, 0.0453, 0.8455], ["O", 0.9689, 0.6978, 0.4645], ["O", 0.6238, 0.4561, 0.7616], ["O", 0.7689, 0.9373, 0.3035], ["O", 0.169, 0.8645, 0.3489], ["O", 0.6778, 0.8657, 0.4784], ["O", 0.4638, 0.4603, 0.8557], ["O", 0.4164, 0.0976, 0.6184], ["O", 0.0894, 0.1822, 0.6178], ["O", 0.1682, 0.8667, 0.2402], ["O", 0.4975, 0.142, 0.7757], ["O", 0.6672, 0.3221, 0.526], ["Ta", 0.4952, 0.529, 0.7767], ["Tm", 0.5453, 0.234, 0.4447], ["Tm", 0.8088, 0.4216, 0.7596], ["O", 0.1755, 0.9441, 0.7779], ["O", 0.843, 0.3749, 0.4098], ["Tm", 0.8334, 0.9934, 0.4034], ["O", 0.7443, 0.418, 0.8598], ["O", 0.2002, 0.6911, 0.6998], ["O", 0.7904, 0.8186, 0.6091], ["O", 0.7776, 0.013, 0.744], ["Tm", 0.7242, 0.5598, 0.3458], ["Tm", 0.0663, 0.7944, 0.7099], ["H", 0.1699, 0.8972, 0.1986], ["H", 0.9005, 0.9894, 0.252], ["H", 0.2982, 0.479, 0.2151], ["H", 0.5636, 0.6207, 0.2756], ["H", 0.9679, 0.6676, 0.8269], ["H", 0.8003, 0.616, 0.8726], ["H", 0.1419, 0.3973, 0.8875], ["H", 0.7952, 0.387, 0.8854]]}, "definitions": "The barrier for holes is the channel's valence edge less the insulator's, and that for electrons is the insulator's conduction edge less the channel's. By our own rule, the glass's valence edge passes over one filled level for every 20 anions, which in oxides usually puts it 0.2 to 0.7 eV under the highest, and with nitrogen can put it further. Its conduction edge passes over up to as many empty levels that are spread over fewer than ten atoms.", "run_times": ["r²SCAN and HSE06 on the channel in our DFT code, 2 runs (3 to 12 atoms): 8 to 30 s each on 16 vCPUs (AMD EPYC, Intel Xeon).", "melt, quench and vibrations of the glass with PET-MAD, 6 runs (97 atoms): 732 to 1,465 s each on 4 vCPUs (AMD EPYC, Intel Xeon).", "r²SCAN relaxation of the glass in our DFT code, 6 runs (97 atoms): 130 to 481 s each on 16 vCPUs (AMD EPYC, Intel Xeon).", "levels of the glass in our DFT code, once with HSE06 and twice with dielectric-dependent PBE0, 6 runs (97 atoms): 181 to 296 s each on 16 vCPUs (AMD EPYC).", "melt and quench of the film with PET-MAD, 16 runs (120 atoms): 711 to 1,988 s each on 4 vCPUs (AMD EPYC, Intel Xeon).", "relaxation of the sheet on the film with PET-MAD and D3, 16 runs (156 atoms): 234 to 1,237 s each on 4 vCPUs (AMD EPYC, Intel Xeon).", "r²SCAN+rVV10 relaxation of the stack in our DFT code, 16 runs (156 atoms): 74 to 177 s each on 16 vCPUs (AMD EPYC, Intel Xeon)."]}